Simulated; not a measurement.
{"formula": "LiGaSi", "space_group": "F-43m", "property": "phonon spectrum", "method": {"name": "harmonic phonons by finite displacements in r²SCAN", "program": "The DFT code for the forces and phonopy 4.13 for the interpolation, with our own scripts for the force constants and sums", "known_error": "In our tests of r²SCAN on insulators without moments, the highest optical frequency at Γ, without any longitudinal shift, was typically 1.3% from the measured one (91 crystals) and the entropy at 298 K 1.2% (62), with nine in ten within about 6 and 4%, but one soft polar mode was 30% too low."}, "notes": ["The force constants are from frozen waves at 11 distinct wavevectors, on a superlattice that is at least 20 Å across.", "The LO–TO splitting is from Born charges and ε∞ found by perturbation theory with r²SCAN.", "The optical frequencies at Γ are without the shift of the longitudinal modes.", "The sums over the modes are given whether or not the crystal survives to each temperature, and leave out anharmonicity and thermal expansion.", "An instability between the calculated wavevectors could be missed, as could a weak one to a uniform strain.", "The Debye temperature is that of a Debye spectrum with the same mean frequency, and can lie far from the usual one, which rests on the sound waves.", "The dispersion's lines are in the reciprocal axes of the conventional cell, and run from Γ up to the wave that doubles the primitive cell. A point with * is interpolated, which is least sure for the lowest branches, and can make a real mode imaginary. At ζ = 0 the longitudinal modes have their shift for that direction.", "The remaining notes are on the crystal's structure and ground state.", "A real form can lie above another if it is made at high pressure or temperature. DFT can also misrank two forms, as r²SCAN puts rutile above anatase, and hcp Co above bcc."], "caution": "The crystal's structure or ground state is in some doubt; see the notes after the results.", "structure": {"cell": {"a": 5.828}, "sites": [["Li", "4a", 0, 0, 0], ["Ga", "4c", 0.25, 0.25, 0.25], ["Si", "4b", 0.5, 0.5, 0.5]], "relaxed_in": "r²SCAN", "starting_structure": "a calculated one from the Materials Project"}, "values": {"has_imaginary_modes": false, "highest_frequency_cm-1": 401, "optical_frequencies_at_gamma_cm-1": [325, 325, 325, 330, 330, 330], "highest_longitudinal_frequency_at_gamma_cm-1": 349, "frequencies_at_zone_boundary_cm-1": {"L": [78, 78, 165, 290, 290, 313, 353, 353, 401], "X": [104, 104, 212, 257, 257, 294, 362, 362, 368]}, "dispersion_cm-1": {"(ζ, 0, 0)": {"ζ = 0": [0, 0, 0, 325, 325, 328, 330, 330, 349], "ζ = 1/4*": [54, 54, 83, 300, 300, 330, 345, 349, 349], "ζ = 1/2": [86, 86, 152, 279, 279, 323, 349, 355, 355], "ζ = 3/4*": [100, 100, 195, 265, 265, 301, 360, 360, 360], "ζ = 1": [104, 104, 212, 257, 257, 294, 362, 362, 368]}, "(ζ, ζ, 0)": {"ζ = 0": [0, 0, 0, 325, 325, 328, 330, 330, 349], "ζ = 1/4": [63, 75, 110, 295, 300, 310, 337, 351, 373], "ζ = 1/2": [96, 117, 156, 279, 283, 307, 349, 354, 370], "ζ = 3/4": [104, 129, 178, 264, 280, 300, 354, 359, 364], "ζ = 1": [104, 104, 212, 257, 257, 294, 362, 362, 368]}, "(ζ, ζ, ζ)": {"ζ = 0": [0, 0, 0, 325, 325, 328, 330, 330, 349], "ζ = 1/8*": [43, 43, 77, 308, 312, 312, 339, 339, 366], "ζ = 1/4*": [67, 67, 136, 293, 300, 300, 346, 346, 382], "ζ = 3/8*": [75, 75, 161, 293, 293, 303, 351, 351, 395], "ζ = 1/2": [78, 78, 165, 290, 290, 313, 353, 353, 401]}}, "density_of_states": {"bin_width_cm-1": 25, "percent_of_modes": [0, 0, 2, 8, 11, 3, 7, 2, 0, 0, 6, 18, 9, 7, 24, 2, 0]}, "mean_frequency_cm-1": 256, "mean_frequency_by_element_cm-1": {"Li": 321, "Ga": 164, "Si": 282}, "debye_temperature_of_the_mean_frequency_K": 491, "widest_gap_cm-1": 45, "branch_groups": [{"branches": 3, "range_cm-1": [0, 212], "kinetic_energy_percent": {"Ga": 81, "Si": 11}}, {"branches": 6, "range_cm-1": [257, 401], "kinetic_energy_percent": {"Li": 46, "Si": 44}}], "zero_point_energy_meV_per_atom": 47.6, "vibrational_free_energy_meV_per_atom": {"50 K": 47, "100 K": 45, "200 K": 34, "298 K": 13, "600 K": -91, "1000 K": -286}, "vibrational_entropy_J_per_K_mol_atoms": {"50 K": 1.6, "100 K": 6.1, "200 K": 16.2, "298 K": 24.3, "600 K": 40.4, "1000 K": 52.9}, "isochoric_heat_capacity_J_per_K_mol_atoms": {"50 K": 3.7, "100 K": 10.1, "200 K": 18.6, "298 K": 21.7, "600 K": 24.1, "1000 K": 24.6}, "isochoric_specific_heat_at_298_K_J_per_g_K": 0.621, "mean_on_site_force_constant_N_per_m": {"Li": 44, "Ga": 146, "Si": 139}, "rms_displacement_along_one_axis_at_298_K_Å": {"Li": 0.136, "Ga": 0.088, "Si": 0.081}, "rms_displacement_along_one_axis_at_0_K_Å": {"Li": 0.092, "Ga": 0.043, "Si": 0.05}}, "ground_state": {"method": "r²SCAN", "program": "dft", "energy_above_hull_meV_per_atom": 44, "magnetic_order": "none"}, "notes_on_the_results": {"notes": ["The zone's boundary is listed only where a wave doubles the cell. The softest mode there has 74% of its kinetic energy on Ga and 17% on Si, and moves the atoms mostly across the wavevector.", "The remaining notes are on the crystal's structure and ground state.", "Another structure of this formula, one built by analogy with a form of LiGaGe, in space group P6_3mc, lies 37 meV per atom below the crystal.", "In r²SCAN, a gap as narrow as this crystal's is often half the real one, or less."]}, "run_times": {"this_property": ["r²SCAN single point, 8 runs: from 6 s (3 atoms, 1,024 k-points) to 21 s (6 atoms, 512 k-points) on 4 vCPUs (AMD EPYC), summing to 2.3 min.", "r²SCAN single point, 29 runs: from 10 s (12 atoms, 256 k-points) to 28 s (24 atoms, 128 k-points) on 16 vCPUs (AMD EPYC), summing to 8.8 min.", "r²SCAN DFPT permittivity and Born charges with their ground state (3 atoms, 7×7×7 k-mesh, 12×12×12 k-mesh for the density and further k-points of its own for the field's response): 25 s on 4 vCPUs (AMD EPYC).", "phonopy, phonon spectrum and thermal properties from given force constants (3 atoms): 2 s on 4 vCPUs (Intel Xeon).", "phonopy, phonon density of states from given force constants (3 atoms): 2 s on 4 vCPUs (Intel Xeon).", "phonopy, phonon dispersion from given force constants (3 atoms): 1 s on 4 vCPUs (Intel Xeon).", "Together these used 2.5 vCPU-hours."]}}